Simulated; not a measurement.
{"material": "amorphous Nb₅₉Ti₁₈Ba₁₃Si₁₀ oxide", "family": "optical oxide films and glasses", "design": {"base": "Nb", "second": "Ba", "second_percent": 13, "third": "Si", "third_percent": 10, "fourth": "Ti", "fourth_percent": 18}, "nominal_atomic_percent": {"Ba": 4.11, "Nb": 18.64, "O": 68.4, "Si": 3.16, "Ti": 5.69}, "method": "One cell of this glass, which learned potentials quenched from the melt and DFT then relaxed. One cell's values scatter about the glass's. Springs kept the hot anions from pairing. So fast a quench leaves more disorder than a real glass has, and the composition may really crystallise or unmix. VASP then calculated the cells in r²SCAN+rVV10 at one k-point, without spin. A cell counts as relaxed if no force is over 0.15 eV/Å. A learned potential proposes how the ions follow a strain or a field, and directions in which it slides are pinned. That can leave one cell's modulus a fifth too high. The moduli are Voigt's averages, an upper bound. Neighbours are counted within 1.32 times the cation's usual distance to its three nearest anions, and their means are over the cations. The mean bond length averages each kind of bond's median. The formation energy is from the elements' crystals and molecules, whose runs had their own cutoff and k-meshes, with no correction. The electrons' responses are plain r²SCAN's. The spectrum is of independent electrons on a finer mesh, with the empty bands raised by HSE06's shift. Tauc's line is fitted where α is 30,000 to 200,000 per cm, and no gap is given where it ends well below the cells' lowest transitions. The index is at 633 nm, from ε∞ in a finite field, with that spectrum's dispersion.", "check_against_measurements": {"summary": "Against measurements on dense films and bulk glasses of oxides and oxynitrides, this method's mean error, and its root-mean-square error in a change, were: density 1% low and 5% (45 cases); Young's modulus 18% low and 21% (29 cases); index 1% high and 3% (34 cases); dielectric constant κ 3% low and 37% (76 cases); Tauc gap 13% low and 23% (31 cases, and 1 with no value). Over amorphous materials of all sorts, they were 1% high and 2% for 50 bond lengths, and 1% high and 13% for 53 coordination numbers. No formation energy or thermal conductivity was compared.", "properties": {"density": {"bar": "met", "least_change_taken_as_resolved": "12%"}, "Young's modulus": {"bar": "missed, with an error in a change of 21% (23% among films), against a bar of 11% and 64% for predicting no change", "least_change_taken_as_resolved": "26%"}, "refractive index": {"bar": "missed, with an error in a change of 4.1% among films, against a bar of 3.5% and 19% for predicting no change", "least_change_taken_as_resolved": "7%"}, "dielectric constant κ": {"bar": "missed, with an error in a change of 37% (45% among films), against a bar of 15% and 90% for predicting no change", "least_change_taken_as_resolved": "57%"}, "Tauc gap": {"bar": "missed, with an error in a change of 23%, against a bar of 9% and 39% for predicting no change", "least_change_taken_as_resolved": "26%"}, "mean bond length": {"bar": "missed, with an error in a change of 2.7% among films, against a bar of 2% and 22% for predicting no change", "least_change_taken_as_resolved": "4%"}, "mean coordination number": {"bar": "missed, with an error in a change of 13% (15% among films), against a bar of 10% and 69% for predicting no change", "least_change_taken_as_resolved": "17%"}}}, "atoms_in_the_cell": {"Ba": 4, "Nb": 20, "O": 70, "Si": 3, "Ti": 5}, "density_g_per_cm3": 4.171, "youngs_modulus_gpa": 72.169, "mean_coordination": 5.625, "mean_bond_length_angstrom": 2.07, "formation_energy_ev_per_atom": -3.004, "static_dielectric_constant": 20.906, "refractive_index": 2.044, "tauc_gap_ev": 4.232, "bulk_modulus_gpa": 66.188, "shear_modulus_gpa": 27.373, "electronic_dielectric_constant": 3.984, "hse06_gap_between_levels_at_gamma_ev": 4.197, "failures": [], "structure_from_the_learned_potential": {"cubic_cell_side_angstrom": 11.572, "positions_angstrom": {"Ba": [[2.816, 2.089, 4.064], [3.474, 10.469, 7.55], [2.079, 7.221, 1.106], [5.075, 5.708, 4.619]], "Nb": [[1.267, 5.54, 4.92], [0.449, 3.107, 0.552], [2.362, 11.412, 0.362], [9.342, 10.358, 3.325], [11.496, 11.303, 6.27], [9.737, 5.538, 8.912], [10.541, 7.345, 3.651], [8.062, 1.002, 6.835], [4.651, 2.771, 7.874], [5.574, 6.853, 10.984], [6.442, 1.898, 3.416], [7.906, 4.181, 6.416], [1.052, 1.23, 9.416], [6.299, 7.24, 7.898], [6.711, 8.155, 2.059], [0.572, 7.728, 7.102], [1.501, 10.122, 3.301], [8.568, 1.604, 0.884], [6.516, 9.691, 5.198], [11.166, 3.111, 6.278]], "O": [[8.29, 7.067, 8.63], [1.142, 0.17, 7.711], [6.743, 0.808, 1.544], [4.515, 3.859, 6.46], [4.776, 1.078, 7.31], [7.12, 1.464, 5.049], [5.709, 3.226, 9.468], [7.005, 2.77, 7.21], [1.288, 3.058, 10.346], [10.257, 2.501, 0.917], [5.15, 6.084, 9.103], [8.786, 0.381, 11.095], [0.121, 2.522, 8.094], [0.883, 6.575, 3.387], [10.259, 11.227, 4.749], [11.495, 4.099, 4.693], [5.207, 3.176, 3.555], [4.527, 7.865, 7.488], [11.497, 9.445, 6.737], [7.543, 4.325, 4.646], [0.406, 1.605, 5.58], [2.739, 4.729, 4.277], [7.307, 7.576, 0.136], [0.945, 4.539, 6.865], [8.175, 4.472, 9.437], [7.869, 0.837, 8.699], [9.38, 0.182, 2.104], [1.805, 9.736, 0.492], [11.01, 0.389, 9.707], [7.577, 10.682, 3.881], [2.368, 5.542, 9.04], [10.955, 6.991, 8.267], [9.724, 6.663, 10.738], [7.898, 2.875, 2.485], [1.57, 3.124, 1.898], [9.049, 5.063, 1.157], [0.922, 1.093, 0.064], [7.599, 2.792, 11.321], [1.53, 10.766, 5.076], [9.367, 8.587, 4.367], [9.491, 5.83, 3.647], [6.771, 5.629, 6.912], [4.25, 0.099, 0.66], [11.194, 4.645, 9.379], [3.736, 7.617, 10.487], [6.256, 5.089, 11.213], [11.207, 6.974, 5.487], [6.9, 8.343, 6.519], [2.692, 8.842, 3.114], [5.01, 0.486, 3.169], [2.06, 6.822, 6.156], [9.877, 0.188, 7.336], [9.307, 2.536, 6.153], [6.415, 8.246, 9.625], [2.546, 0.127, 9.954], [7.416, 10.899, 6.501], [9.629, 4.845, 7.077], [8.356, 8.932, 2.059], [11.339, 9.394, 2.987], [9.016, 9.626, 9.707], [10.636, 7.193, 1.615], [0.009, 5.043, 0.446], [6.94, 6.126, 2.569], [6.204, 8.241, 3.883], [1.969, 8.256, 8.343], [2.748, 2.722, 8.407], [4.871, 10.23, 5.404], [4.967, 7.176, 1.14], [5.781, 9.82, 1.659], [2.012, 0.124, 2.346]], "Si": [[6.913, 3.866, 10.321], [10.244, 5.997, 0.617], [5.432, 11.387, 1.733]], "Ti": [[8.336, 8.048, 10.166], [3.368, 7.057, 8.815], [8.174, 4.878, 2.757], [9.273, 11.426, 9.411], [1.43, 4.078, 8.622]]}}, "structure_relaxed_by_dft": {"cubic_cell_side_angstrom": 11.531, "positions_angstrom": {"Ba": [[2.833, 2.09, 4.108], [3.531, 10.417, 7.635], [2.101, 7.104, 1.122], [5.08, 5.716, 4.598]], "Nb": [[1.27, 5.55, 4.892], [0.474, 3.126, 0.56], [2.345, 11.369, 0.415], [9.286, 10.347, 3.334], [11.503, 11.273, 6.205], [9.712, 5.513, 8.883], [10.468, 7.356, 3.65], [8.034, 0.97, 6.792], [4.652, 2.759, 7.809], [5.547, 6.831, 10.939], [6.431, 1.866, 3.39], [7.872, 4.142, 6.405], [1.078, 1.205, 9.38], [6.29, 7.205, 7.865], [6.691, 8.116, 2.048], [0.576, 7.707, 7.092], [1.492, 10.058, 3.131], [8.558, 1.603, 0.858], [6.473, 9.654, 5.169], [11.115, 3.134, 6.259]], "O": [[8.264, 7.05, 8.596], [1.189, 0.192, 7.649], [6.735, 0.806, 1.49], [4.471, 3.861, 6.408], [4.736, 1.078, 7.198], [7.097, 1.445, 5.041], [5.66, 3.207, 9.434], [6.954, 2.734, 7.2], [1.314, 3.025, 10.314], [10.252, 2.509, 0.897], [5.122, 6.057, 9.069], [8.816, 0.396, 11.029], [0.125, 2.513, 8.056], [0.85, 6.595, 3.372], [10.125, 11.217, 4.787], [11.461, 4.109, 4.666], [5.213, 3.161, 3.51], [4.512, 7.843, 7.462], [11.486, 9.433, 6.739], [7.514, 4.298, 4.636], [0.392, 1.628, 5.554], [2.736, 4.767, 4.205], [7.28, 7.537, 0.138], [0.943, 4.542, 6.838], [8.118, 4.464, 9.367], [7.807, 0.784, 8.662], [9.341, 0.206, 2.11], [1.683, 9.719, 0.809], [11.015, 0.373, 9.677], [7.489, 10.664, 3.833], [2.353, 5.519, 9.034], [10.914, 6.963, 8.258], [9.691, 6.633, 10.696], [7.901, 2.848, 2.483], [1.596, 3.135, 1.908], [9.017, 5.029, 1.138], [0.955, 1.096, 0.119], [7.582, 2.792, 11.266], [1.401, 10.76, 4.921], [9.272, 8.569, 4.4], [9.448, 5.812, 3.632], [6.735, 5.58, 6.905], [4.246, 0.103, 0.592], [11.151, 4.597, 9.375], [3.723, 7.609, 10.445], [6.216, 5.067, 11.182], [11.167, 6.978, 5.482], [6.877, 8.264, 6.46], [2.664, 8.756, 3.194], [5.003, 0.462, 3.127], [2.076, 6.801, 6.162], [9.854, 0.195, 7.34], [9.26, 2.518, 6.132], [6.385, 8.232, 9.593], [2.509, 0.027, 9.951], [7.402, 10.81, 6.485], [9.611, 4.81, 7.045], [8.335, 8.897, 2.061], [11.232, 9.372, 2.998], [9.006, 9.592, 9.638], [10.565, 7.197, 1.615], [0.04, 5.067, 0.457], [6.921, 6.093, 2.555], [6.139, 8.206, 3.855], [1.962, 8.249, 8.341], [2.751, 2.7, 8.373], [4.825, 10.173, 5.411], [4.931, 7.138, 1.142], [5.765, 9.774, 1.596], [2.147, 0.187, 2.368]], "Si": [[6.874, 3.855, 10.272], [10.206, 5.985, 0.622], [5.425, 11.345, 1.677]], "Ti": [[8.307, 8.03, 10.127], [3.351, 7.03, 8.771], [8.151, 4.838, 2.742], [9.258, 11.382, 9.325], [1.431, 4.052, 8.596]]}}, "run_times": ["melt and quench on the learned potential PET-MAD-S 1.6 (with VASP's single points, to correct its pressure), 6 runs (98 to 102 atoms): 3,713 to 7,793 s each on 4 vCPUs (AMD EPYC, Intel Xeon).", "r²SCAN+rVV10 relaxation in VASP, 6 runs (98 to 102 atoms): 576 to 3,390 s each on 16 vCPUs (AMD EPYC, Intel Xeon).", "r²SCAN response to a field in VASP, 4 runs (98 to 102 atoms): 2,427 to 4,441 s each on 16 vCPUs (AMD EPYC).", "r²SCAN+rVV10 force constants in VASP, 4 runs (98 to 102 atoms): 614 to 1,068 s each on 16 vCPUs (AMD EPYC, Intel Xeon).", "r²SCAN+rVV10 elastic constants in VASP, 6 runs (98 to 102 atoms): 1,057 to 2,023 s each on 16 vCPUs (AMD EPYC, Intel Xeon).", "HSE06 levels in VASP, 4 runs (98 to 102 atoms): 369 to 561 s each on 16 vCPUs (AMD EPYC).", "r²SCAN optical spectrum in VASP, 4 runs (98 to 102 atoms): 1,080 to 1,380 s each on 16 vCPUs (AMD EPYC).", "r²SCAN response to a field in VASP (again, by damped steps, as the Born charges had missed their sum rule) (98 atoms): 4,121 s on 16 vCPUs (Intel Xeon)."]}